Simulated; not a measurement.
{"formula": "La3Al2Si4", "space_group": "C2/m", "property": "optical response and colour of a metal", "method": {"name": "r²SCAN", "program": "dft", "known_error": "In our tests on 21 metals, its reflectance near 633 nm missed the measured one by 4 percentage points in the median, but by 19 to 28 in copper, TiN and AuAl₂, and in an earlier test by 38 in VN."}, "notes": ["The spectrum is that of independent particles, without local fields or spin–orbit coupling. The free electrons' damping isn't calculated, but taken as 0.1 eV. The transitions between bands are smeared by 0.1 eV, and their lifetimes, which would smooth peaks and dips, are left out.", "A reflectance is a flat surface's at normal incidence, and the colour is that of its mirror reflection in daylight. They and ε are means over polarisations. The film is free-standing and has that mean ε, and the sunlight is AM1.5G. The sphere is far smaller than the wavelength, and a value for a range is a mean over photon energy. The dip is the lowest clear local minimum from 390 to 750 nm, and its place is only rough.", "r²SCAN misplaces the f levels of La, so the transitions from or to them are unreliable.", "The lowest plasmon is taken as the first energy at which ε₁ rises through zero with an ε₂ under 2, or under 5 if that zero is sharp. The strongest peak of energy loss can lie far higher. Over 8 eV ε₁ often grazes zero, so the plasmon can be many eV wide, and another zero could have counted. Its energy hasn't been tested against measurement."], "values": {"unscreened_plasma_energy_of_free_electrons_eV": 3.88, "least_unscreened_plasma_energy_over_polarisations_eV": 3.21, "polarisation_of_plasmon_and_onset": "in the direction in which the crystal conducts best", "lowest_plasmon_eV": 13.89, "interband_onset_eV": null, "reflectance_percent": {"450 nm": 40, "550 nm": 50, "633 nm": 58, "650 nm": 59}, "permittivity_at_633_nm": {"ε1": -5.7, "ε2": 14}, "dip_in_reflectance": {"wavelength_nm": 480, "reflectance_percent": 38}, "interband_ε2": {"0.5 eV": 66, "0.75 eV": 45, "1 eV": 36, "1.25 eV": 32, "1.5 eV": 26, "2 eV": 13, "3 eV": 13, "5 eV": 7.5}, "plasmonic_quality_−ε1/ε2_at_633_nm": 0.41, "colour_CIELAB": {"L*": 76, "a*": 4, "b*": 11, "C*": 12}, "sunlight_absorbed_by_an_opaque_piece_percent": 41, "daylight_through_a_10_nm_film_percent": 36, "width_of_hyperbolic_range_eV": 0.0, "absorption_of_a_small_sphere_in_water_um2_per_um3": {"400 to 700 nm": 20, "700 to 1350 nm": 4.9}, "mean_interband_ε2_from_800_to_2500_nm": 39}, "structure": {"cell": {"a": 11.457, "b": 4.219, "c": 8.487, "beta": 97.67}, "sites": [["La", "2a", 0, 0, 0], ["La", "4i", 0.3341, 0, 0.3302], ["Al", "4i", 0.3882, 0, 0.7233], ["Si", "4i", 0.0576, 0, 0.3927], ["Si", "4i", 0.2776, 0, 0.9501]], "relaxed_in": "r²SCAN", "starting_structure": "a calculated one from the Alexandria database"}, "ground_state": {"method": "r²SCAN", "program": "dft", "energy_above_hull_meV_per_atom": 35, "magnetic_order": "none"}, "notes_on_the_results": {"notes": ["The free electrons' plasma energy is 3.88 eV (4.3 along b, 4.0 at 40° from c and 3.2 at 48° from a). The plasmon is given for light polarised in the direction in which the crystal conducts best. That polarisation's ε₁ first rises through zero at 2.42 eV, but with an ε₂ of 11 that is too damped to count as a plasmon. The lowest zero that is sharp, or has little loss, is the plasmon at 13.89 eV.", "Up to 8 eV, the mean ε₂ of the transitions between bands has a local peak of 14 at 3.8 eV. For light polarised in the direction in which the crystal conducts best, the ε₂ of the transitions between bands is already over 1 at 0.3 eV, the lowest energy that is looked at, so no onset is given. A clear window, in which it stays under 1 just above the plasmon, is looked for only where the plasmon lies under 5 eV.", "At 633 nm, depending on the polarisation, the reflectance runs from 54 to 59%, a contrast of 5 points.", "Between 0.5 and 5 eV, a small sphere of it in water absorbs with its most prominent peak at 2.41 eV, where its cross-section for each volume is 25 μm² per μm³ and ε is −1.7 + 8.5i for the polarisation that absorbs most. By 5 eV that cross-section has risen further, to 72. The sphere's plasmon needs ε₁ near −3.5 and a small ε₂.", "From 3.58 eV to 4.58 eV, ε₁ is negative for one polarisation and positive for another, and that is the widest of several such stretches. But to count as hyperbolic it has to be larger in size than ε₂ in both, and no such range is 0.05 eV wide. Within that stretch it comes nearest at 3.81 eV, where ε is −3.7 + 15i along b and 2.7 + 11i at 37° from a."]}, "run_times": {"this_property": ["r²SCAN single point with independent-particle optics (9 atoms, 300 k-points, 123 bands, k·p interpolation between the k-points): 1.9 min on 4 vCPUs (AMD EPYC)."]}}